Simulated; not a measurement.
{"reaction": "[MoCl₄(H₂O)₂] + Cl⁻ ⇌ [MoCl₅(H₂O)]⁻ + H₂O", "what": "Binding of Cl⁻, to give Mo(IV) with 5 × chloride, at a net charge of −1", "ligand": {"name": "chloride", "as_a_neutral_molecule": "HCl", "SMILES_without_its_movable_protons,_and_with_its_donors_numbered": "[Cl-:1]"}, "about": "An equilibrium in water at 25 °C and infinite dilution, of the sort that decides what wet etches, cleans and polishes dissolve and keep in solution. A complex here has one central atom, and is given in its lowest form found, with whatever number of bound waters that has. Ions and ligands are crossed to fill series, so many of these species would really precipitate, polymerise or react further, or form too slowly to be seen, and none of that is considered.", "series": ["Binding of Cl⁻, to give M(IV) with 5 × chloride, at a net charge of −1", "Binding of L, with a charge of −1, to give Mo(IV) with 5 × L, at a net charge of −1", "Binding of Cl⁻, to give Mo(IV) with n × chloride, at a net charge of +4 − n"], "method": {"solvent": "There are two models of the water, both inside a continuum. The fuller one gives each solute 12 explicit outer waters, beyond any that are bound to its centre. The other has no outer waters. The continuum has no hydrogen bonds, and hydrates small or highly charged ions too weakly, so without outer waters a reaction that neutralises charge is often too favourable by many powers of ten.", "structures": "The learned potential OrbMol-v2, with a cheap continuum and corrections from DFT, searched the number of bound waters, the donors, the protons' places, the shape and the conformation. The lowest forms were then relaxed in B3LYP-D4 by PySCF, in C-PCM water with SMD's radii, with def2-SVP on H to F, def2-TZVP on heavier atoms (less the main groups' f functions), and diffuse functions on N, chalcogens and halogens. They were ranked by their free energy in ωB97M-V, the main method, less 8 kJ/mol for each bound water, which is our estimate of its gain from outer waters. The lowest was given outer waters, as were any close second and any likely form with one or two more bound waters, which may last only among outer ones. The lowest of those was then taken, by that method and the potential's vibrations, or by DFT's own where those were in doubt. It's used in every method. The model with no outer waters uses the form from which that cluster was begun, which needn't be its own lowest. Except under its clusters, a species is described below as it is with no outer waters.", "outer_waters": "The learned potential searched about 250 arrangements of the outer waters on that form, and B3LYP-D4 relaxed the whole of the likeliest cluster in which the solute keeps its protons and ligands. Its vibrations are from one-sided differences of DFT's forces, less the potential's estimate of their anharmonic error. A solute X has the chemical potential of X(H₂O)₁₂, less that of (H₂O)₁₂ at a twelfth of the liquid's concentration. One minimum so stands for the liquid's many arrangements. Bound waters may come off as it relaxes, which leaves more than 12 outer ones, and those further ones are subtracted at water's own chemical potential. The solute's conformation isn't searched again among the waters, so it may keep an inner hydrogen bond that they would really open. A free ligand, or an ion with only water's ligands, usually has the mean of two or three independent searches. Any CCSD(T) value with outer waters is ωB97M-V's, plus what CCSD(T) changes in the reaction without them, in which each proton is for this counted as H₃O⁺ less H₂O. There is none if a species has another form among the waters.", "free_energies": "All methods share the terms for nuclear motion: a rigid rotor with B3LYP-D4's unscaled harmonic vibrations, from differences of its forces, with Grimme's free-rotor entropy for modes under about 100 cm⁻¹. Small imaginary wavenumbers, which waters' nearly free turns often give, count as real. The terms include the spin's multiplicity and the symmetry number, which for a complex and its clusters is that of its donors on the nearest ideal polyhedron, halved if it's chiral and its ligand isn't. A linear complex has the whole molecule's, if that is larger. Other forms, conformers and orbital degeneracy aren't counted. Solutes are at 1 mol/L, and water is the pure liquid.", "stand_ins": "So it searched again, with a closed-shell element standing in for the centre, for the outer waters of [MoCl₄(H₂O)₂], and for the forms and outer waters of [MoCl₅(H₂O)]⁻. DFT relaxed both results with the real element, and the second was taken if it was clearly lower or a new form.", "energies": "Final energies are single points by PySCF, in the def2-TZVPD basis with density fitting, in SMD's continuum of water at 25 °C, with SMD18's radii for Br and I and at least 2 Å for each metal. Elements past Kr have def2's scalar-relativistic core potentials, and there is no other relativity, no spin–orbit coupling and no counterpoise correction. The second continuum is C-PCM, with 1.2 times the van der Waals radii (1.32 Å for H, and at least 2.4 Å for metals) and no surface tensions. The values in a vacuum are on the same structures. There most ions with two or more negative charges don't bind their last electrons, which only the basis holds in. Open shells are unrestricted. Several fillings of the centre's open shell were tried where its levels lie close.", "water": "With outer waters, a water molecule's chemical potential is the step from (H₂O)₁₂ to (H₂O)₁₃, by the means of about 16 searches of each. Without them, it's that of one molecule in the continuum, at 55.34 mol/L.", "properties": "Charges, spins and Wiberg's bond orders are of ωB97M-V's orbitals in SMD, in intrinsic atomic orbitals that are built on the free atoms' Hartree–Fock orbitals. The frontier levels are that calculation's too, where the lowest empty one is often a diffuse state, and the dipole is about the centre of mass.", "tests": "Of 464 species that were searched again with twice the starts, 13 came out over 14 kJ/mol lower with outer waters, which is 2.5 powers of ten in a constant, and 13 as much higher. The largest fall was 25 kJ/mol. Of 925 searches of outer waters on ions that had several, 1 ended over 25 kJ/mol above their middle one, or the lower of two. Such a stray is left out, but wouldn't be noticed in a complex with a ligand, which nearly always has only one. In 189 reactions with no outer waters, ωB97M-V/def2-QZVPPD was 2.9 kJ/mol from the main method on average (4.2% of their free energies' mean size). In 189 reactions with no outer waters, ωB97M-V by Psi4 was 0.9 kJ/mol from the main method on average (1.3% of their free energies' mean size).", "runs": "The runs below include those on rival forms, whose warnings needn't apply to the forms that are used."}, "results": [{"model": "with 12 outer waters", "equation": "[MoCl₄(H₂O)₂] + Cl⁻ ⇌ [MoCl₅(H₂O)]⁻ + H₂O", "known_error": "Against 553 binding constants that were measured, or follow from measured constants, ωB97M-V's values with 12 outer waters were 2.5 powers of ten off on average (50% of their mean size), with a mean error of +1.8. The other methods' average misses were: PBE0-D3(BJ) 3.3, r²SCAN-D4 2.9, CCSD(T) 2.5 (on 131). Between like-charged cases that differ only in the ion or the ligand, the 2741 changes were off by 67% of their measured mean size, and 92% of the 1754 of a power of ten or more had the right sign. Within one oxidation state, the 2708 changes were off by 67% of their measured mean size, and 92% of the 1736 of a power of ten or more had the right sign. The check of ωB97M-V, whose marks were 2 powers of ten, 50% and 85%, was missed. For the 270 with a ligand that we class, like this one, as binding by one donor, the mean error was +0.3, with a standard deviation of 1.9. For the 16 with this case's charges, the mean error was −0.1, with a standard deviation of 2.0. For the 39 with this ligand, the mean error was −1.0, with a standard deviation of 2.0. Too few have this ion to give an error for those.", "scatter": "Independent searches of one solute's outer waters scatter by about 6 kJ/mol, which here is a standard deviation of about 1.5 in the value.", "log₁₀ K of binding": {"ωB97M-V": -2.6, "PBE0-D3(BJ)": -3.1, "r²SCAN-D4": -4.2}, "agreement": "The 3 methods agree in sign, and span 1.6, or 62% of ωB97M-V's value. They share the structures and the model of the water, whose errors aren't in that spread."}, {"model": "with no outer waters", "equation": "[MoCl₄(H₂O)₂] + Cl⁻ ⇌ [MoCl₅(H₂O)]⁻ + H₂O", "known_error": "Against 553 binding constants that were measured, or follow from measured constants, ωB97M-V's values with no outer waters were 9.3 powers of ten off on average (185% of their mean size), with a mean error of +9.3. The other methods' average misses were: PBE0-D3(BJ) 10.0, r²SCAN-D4 10.1, LC-ωPBE-D3(BJ) 10.4, CCSD(T) 9.1 (on 188). Between like-charged cases that differ only in the ion or the ligand, the 2741 changes were off by 121% of their measured mean size, and 93% of the 1754 of a power of ten or more had the right sign. Within one oxidation state, the 2708 changes were off by 120% of their measured mean size, and 93% of the 1736 of a power of ten or more had the right sign. The check of ωB97M-V, whose marks were 2 powers of ten, 50% and 85%, was missed. For the 270 with a ligand that we class, like this one, as binding by one donor, the mean error was +6.9, with a standard deviation of 5.1. For the 16 with this case's charges, the mean error was +8.7, with a standard deviation of 4.2. For the 39 with this ligand, the mean error was +8.3, with a standard deviation of 4.2. Too few have this ion to give an error for those.", "log₁₀ K of binding": {"ωB97M-V": 7.6, "PBE0-D3(BJ)": 8.2, "r²SCAN-D4": 8.0, "LC-ωPBE-D3(BJ)": 8.1}, "agreement": "The 4 methods agree in sign, and span 0.6, or 8% of ωB97M-V's value. They share the structures and the model of the water, whose errors aren't in that spread.", "in_another_continuum": {"ωB97M-V in C-PCM": 5.6}}], "free_energy's_parts_kJ_per_mol": {"ωB97M-V energy in a vacuum": -156.6, "ωB97M-V SMD solvation": 116.2, "B3LYP-D4 nuclear motion, with spin and symmetry": -2.7, "total with no outer waters": -43.1, "ωB97M-V change to the model with outer waters": 58.0, "total with 12 outer waters": 14.8}, "species": [{"species": "[MoCl₄(H₂O)₂]", "spin": "triplet", "spins_tried": ["triplet", "singlet"], "ωB97M-V_⟨S²⟩": 2.015, "coordination_number": 6, "shape": "distorted octahedral", "opposite_each_other": ["Cl and Cl", "Cl and H₂O", "Cl and H₂O"], "bonds_to_the_centre": [{"donor": "Cl", "B3LYP-D4_lengths_Å": [2.324, 2.325, 2.341, 2.342], "ωB97M-V_bond_orders": [0.84, 0.83, 0.79, 0.79]}, {"donor": "H₂O", "B3LYP-D4_lengths_Å": [2.234, 2.235], "ωB97M-V_bond_orders": [0.28, 0.28]}], "ωB97M-V_charges_e": {"Mo": 1.28, "Cl, on average": -0.41, "H₂O, on average": 0.18}, "ωB97M-V_spin_on_the_centre": 1.83, "most_positive_proton": {"on": "O", "ωB97M-V_charge_e": 0.442, "B3LYP-D4_bond_length_Å": 0.973}, "ωB97M-V_levels_eV": {"highest filled": -9.296, "lowest empty": -2.22}, "ωB97M-V_dipole_D": 12.79, "ωB97M-V_SMD_solvation_energy_kJ_per_mol": -103.8, "B3LYP-D4_zero_point_energy_kJ_per_mol": 143.1, "symmetry_number": 2, "searched": {"relaxations by the learned potential": 352, "constitutions ranked by DFT": 12, "forms that DFT began to relax": 15}, "its_clusters_with_outer_waters": [{"hydrogen_bonds_given_to_the_outer_waters": 4, "hydrogen_bonds_taken_from_them": 2, "ωB97M-V_charge_on_them_e": 0.38, "B3LYP-D4_bonds_to_the_centre_Å": {"Cl": [2.339, 2.34, 2.418, 2.435], "H₂O": [2.069, 2.096]}, "ωB97M-V_chemical_potential_less_that_with_no_outer_waters_kJ_per_mol": -34.8}]}, {"species": "Cl⁻", "spin": "singlet", "ωB97M-V_most_negative_donor's_charge_e": -1.0, "ωB97M-V_levels_eV": {"highest filled": -8.9, "lowest empty": 2.17}, "ωB97M-V_dipole_D": 0.0, "ωB97M-V_SMD_solvation_energy_kJ_per_mol": -269.7, "B3LYP-D4_zero_point_energy_kJ_per_mol": 0.0, "symmetry_number": 1, "its_clusters_with_outer_waters": [{"hydrogen_bonds_given_to_the_outer_waters": 0, "hydrogen_bonds_taken_from_them": 4, "ωB97M-V_charge_on_them_e": -0.25, "ωB97M-V_chemical_potential_less_that_with_no_outer_waters_kJ_per_mol": -32.2}, {"hydrogen_bonds_given_to_the_outer_waters": 0, "hydrogen_bonds_taken_from_them": 4, "ωB97M-V_charge_on_them_e": -0.27, "ωB97M-V_chemical_potential_less_that_with_no_outer_waters_kJ_per_mol": -30.5}, {"hydrogen_bonds_given_to_the_outer_waters": 0, "hydrogen_bonds_taken_from_them": 4, "ωB97M-V_charge_on_them_e": -0.26, "ωB97M-V_chemical_potential_less_that_with_no_outer_waters_kJ_per_mol": -31.9}]}, {"species": "[MoCl₅(H₂O)]⁻", "spin": "triplet", "spins_tried": ["triplet", "singlet"], "ωB97M-V_⟨S²⟩": 2.014, "coordination_number": 6, "shape": "octahedral", "opposite_each_other": ["Cl and Cl", "Cl and Cl", "Cl and H₂O"], "bonds_to_the_centre": [{"donor": "Cl", "B3LYP-D4_lengths_Å": [2.38, 2.381, 2.385, 2.386, 2.386], "ωB97M-V_bond_orders": [0.71, 0.71, 0.71, 0.7, 0.7]}, {"donor": "H₂O", "B3LYP-D4_lengths_Å": [2.229], "ωB97M-V_bond_orders": [0.27]}], "ωB97M-V_charges_e": {"Mo": 1.25, "Cl, on average": -0.48, "H₂O": 0.18}, "ωB97M-V_spin_on_the_centre": 1.84, "most_positive_proton": {"on": "O", "ωB97M-V_charge_e": 0.44, "B3LYP-D4_bond_length_Å": 0.973}, "ωB97M-V_levels_eV": {"highest filled": -8.98, "lowest empty": -2.028}, "ωB97M-V_dipole_D": 8.67, "ωB97M-V_SMD_solvation_energy_kJ_per_mol": -226.5, "B3LYP-D4_zero_point_energy_kJ_per_mol": 80.3, "symmetry_number": 4, "searched": {"relaxations by the learned potential": 704, "constitutions ranked by DFT": 16, "forms that DFT began to relax": 23}, "B3LYP-D4_harmonic_wavenumbers_cm⁻¹": "57 82 94 129 143 145 160 169 170 180 253 294 297 299 323 346 491 681 1610 3715 3786", "B3LYP-D4_atoms_Å": "Mo 0.000 0.000 0.000; Cl -2.216 0.060 -0.881; Cl 0.843 -1.223 -1.865; Cl 0.446 2.106 -1.018; Cl -0.538 -1.983 1.213; Cl 2.121 0.064 1.078; O -0.776 1.157 1.740; H -1.626 1.610 1.598; H -0.882 0.657 2.568", "its_clusters_with_outer_waters": [{"hydrogen_bonds_given_to_the_outer_waters": 2, "hydrogen_bonds_taken_from_them": 6, "ωB97M-V_charge_on_them_e": 0.04, "B3LYP-D4_bonds_to_the_centre_Å": {"Cl": [2.372, 2.375, 2.411, 2.438, 2.461], "H₂O": [2.022]}, "ωB97M-V_chemical_potential_less_that_with_no_outer_waters_kJ_per_mol": -17.4}], "the_first_cluster's_B3LYP-D4_atoms_Å": "Mo 0.000 0.000 0.000; Cl -1.731 -0.898 -1.501; Cl 1.694 -0.400 -1.616; Cl -0.478 2.175 -0.818; Cl 0.386 -2.234 0.896; Cl 1.581 0.906 1.580; O -1.411 0.201 1.434; H -2.341 -0.244 1.446; H -1.211 0.535 2.372; O -1.818 -4.411 -4.799; H -1.544 -4.266 -3.863; H -2.315 -5.243 -4.782; O -2.670 -5.363 -0.471; H -3.495 -5.498 -0.961; H -2.058 -4.926 -1.114; O -1.034 -3.962 -2.178; H -1.268 -3.040 -1.950; H -0.047 -3.978 -2.116; O -0.239 -1.720 4.187; H 0.118 -1.858 3.291; H -1.074 -2.253 4.197; O -2.565 -3.192 4.109; H -2.664 -3.327 3.136; H -3.320 -2.639 4.361; O -3.726 -0.865 1.557; H -4.176 -0.503 0.757; H -3.534 -1.821 1.397; O -3.453 2.658 0.933; H -2.522 2.530 0.686; H -3.535 2.244 1.825; O -2.636 -3.342 1.363; H -2.761 -4.102 0.738; H -1.745 -3.003 1.151; O -1.050 0.818 3.919; H -0.715 -0.093 4.151; H -0.322 1.432 4.100; O -3.798 1.321 3.384; H -3.936 0.469 2.925; H -2.887 1.241 3.732; O 1.711 -3.730 -2.088; H 1.766 -2.778 -1.884; H 2.121 -4.165 -1.325; O -4.550 0.614 -0.609; H -4.210 1.403 -0.120; H -3.786 0.319 -1.137"}], "run_times": ["a search by a learned potential (OrbMol-v2, with a cheap continuum), with single points and forces by B3LYP-D4 in C-PCM water in PySCF, 4 runs (12 to 14 atoms): 109 to 197 s each on 8 vCPUs (AMD EPYC).", "relaxation of the likeliest forms by B3LYP-D4 in C-PCM water, in PySCF, 6 runs (12 to 14 atoms): 370 to 953 s each on 8 vCPUs (AMD EPYC, Intel Xeon).", "a search by a learned potential (OrbMol-v2, with a cheap continuum), with single points by B3LYP-D4 in C-PCM water in PySCF (3 atoms): 18 s on 8 vCPUs (AMD EPYC).", "relaxation of the likeliest forms by B3LYP-D4 in C-PCM water, in PySCF (3 atoms): 17 s on 4 vCPUs (AMD EPYC).", "vibrations by B3LYP-D4 in C-PCM water, in PySCF (3 atoms): 5 s on 4 vCPUs (AMD EPYC).", "def2-TZVPD single points in PySCF, in four functionals in SMD water, and in ωB97M-V also in C-PCM and a vacuum, 14 runs (1 to 11 atoms): 9 to 738 s each on 4 vCPUs (AMD EPYC, Intel Xeon).", "vibrations by B3LYP-D4 in C-PCM water, in PySCF, 2 runs (9 to 11 atoms): 175 to 178 s each on 16 vCPUs (AMD EPYC, Intel Xeon).", "a search of outer waters by a learned potential (OrbMol-v2, with a cheap continuum), 5 runs (37 to 47 atoms): 419 to 796 s each on 32 vCPUs (AMD EPYC).", "relaxation with outer waters by B3LYP-D4 in C-PCM water, in PySCF, 7 runs (37 to 47 atoms): 310 to 5,746 s each on 16 vCPUs (AMD EPYC, Intel Xeon).", "a search of outer waters by a learned potential (OrbMol-v2, with a cheap continuum), with a closed-shell stand-in for the centre, 2 runs (45 to 47 atoms): 885 to 1,233 s each on 32 vCPUs (AMD EPYC).", "vibrations with outer waters by B3LYP-D4 in C-PCM water, in PySCF, 9 runs (37 to 47 atoms): 642 to 1,972 s each on 32 vCPUs (AMD EPYC, Intel Xeon).", "def2-TZVPD single points in PySCF, in three functionals in SMD water, 2 runs (45 to 47 atoms): 1,449 to 1,803 s each on 16 vCPUs (AMD EPYC).", "single point by B3LYP-D4 in C-PCM water, in PySCF (1 atoms): 11 s on 4 vCPUs (AMD EPYC).", "def2-TZVPD single points in PySCF, in three functionals in SMD water, 3 runs (37 atoms): 535 to 639 s each on 8 vCPUs (AMD EPYC, Intel Xeon).", "a search by a learned potential (OrbMol-v2, with a cheap continuum and a closed-shell stand-in for the centre), with single points and forces by B3LYP-D4 in C-PCM water in PySCF, 2 runs (12 atoms): 169 to 210 s each on 8 vCPUs (AMD EPYC)."]}